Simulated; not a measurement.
{"formula": "Tl2TeS3", "space_group": "Pnma", "property": "lattice thermal conductivity", "of": {"temperature_K": 600}, "method": {"name": "the phonons' Boltzmann equation with three-phonon, four-phonon and isotope scattering, and wave-like tunnelling between branches, on forces from r²SCAN+rVV10", "program": "The DFT code, phono3py 4.13 and FourPhonon 1.3, with our own scripts for the force constants", "known_error": "In our tests near 300 K, some in PBEsol, crystals that were too anharmonic for this method or had imaginary modes came out at 0.3 to 4 times the measured value."}, "notes": ["An element's sites are numbered in the order in which the structure lists them.", "Wavevectors q are in the reciprocal axes of the conventional cell.", "The vibrations are calculated without spin–orbit coupling, which can shift them with such heavy atoms.", "The remaining notes are on the crystal's structure and ground state.", "The gap in r²SCAN+rVV10 is typically 20 to 30% too narrow, by our tests.", "With spin–orbit coupling a gap in r²SCAN+rVV10 is usually too narrow, so it needn't be nearer the real one than the gap without."], "caution": "Some of these results are doubtful; see the notes after them.", "structure": {"cell": {"a": 8.087, "b": 13.494, "c": 5.981}, "sites": [["Tl", "8d", 0.1772, 0.079, 0.1879], ["Te", "4c", 0.3887, 0.25, 0.7431], ["S", "4c", 0.4242, 0.25, 0.3477], ["S", "8d", 0.0567, 0.1096, 0.6685]], "relaxed_in": "r²SCAN+rVV10", "starting_structure": "a measured one from the Crystallography Open Database"}, "values": {"conductivity_W_per_m_K": null}, "ground_state": {"method": "r²SCAN+rVV10", "program": "dft", "energy_above_hull_meV_per_atom": 0, "magnetic_order": "none"}, "notes_on_the_results": {"notes": ["The conductivity isn't settled, since in displacements as large as thermal motion's at 600 K the cubic forces are 30.7% of the harmonic ones, and we trust force constants of the lattice at rest only up to 30%. The fitted force constants give no imaginary phonon.", "Its phonons' widths are on average 13.3% of their frequencies, where we trust this perturbation theory only up to 8%. The solution itself came to 0.38 W/(m K), as a mean over directions. That and the figures below may be far off, and count as no values. In our tests, crystals that were too anharmonic mostly came out at 0.4 to 0.9 times their measured conductivities, but CuI at 4 times. The force constants were fitted to the forces in 58 randomly displaced supercells, with Born charges found by perturbation theory with r²SCAN.", "By direction, the solution came to 0.35 W/(m K) along a, 0.38 along b and 0.40 along c.", "The heat capacity is 1.50 MJ/(m³ K). In displacements as large as classical thermal motion's, the cubic forces are 31% of the harmonic ones. The strongest bonds set that figure, which says little of a loosely held atom. Over all the modes, most of which carry little heat, the phonons' widths are on average 13.3% of their frequencies. Four-phonon collisions make 26% of the scattering of those that carry the heat.", "Half of the heat is carried by phonons below 20 cm⁻¹, and nine tenths below 75, in a spectrum that reaches 346 and whose widest gap runs from 196 to 284. Half is carried by free paths of over 6.3 nm, in modes that hold 0.84% of the heat capacity. Half is carried by phonons that are faster than 1.2 km/s, and half by those that live longer than 4.7 ps. These medians follow whichever modes still carry the heat, so more scattering can raise them.", "By frequency, in steps of 20 cm⁻¹ from zero, the shares of the heat are 50, 31, 6, 4, 2, 1, 1 and 1%, with 5% above 160. By branch, counted from the lowest at each wavevector, the first 6 carry 20, 20, 25, 8, 3 and 2%, and the other 66 together 23%.", "These are the 8 modes with the largest shares of the heat on this mesh of 315 wavevectors, each with its number of equivalent wavevectors, its frequency, speed and lifetime, and their joint share: branch 3 at q = (0, 1/5, 0), ×2, 13 cm⁻¹, 2.5 km/s, 25 ps, 4.7%; branch 3 at q = (0, 0, 1/9), ×2, 17 cm⁻¹, 2.6 km/s, 13 ps, 3.7%; branch 3 at q = (0, 1/5, 1/9), ×4, 19 cm⁻¹, 2.4 km/s, 9.3 ps, 3.3%; branch 3 at q = (1/7, 0, 1/9), ×4, 19 cm⁻¹, 2.2 km/s, 8.5 ps, 2.8%; branch 3 at q = (1/7, 0, 0), ×2, 12 cm⁻¹, 2.0 km/s, 14 ps, 2.2%; branch 2 at q = (1/7, 1/5, 1/9), ×8, 15 cm⁻¹, 1.5 km/s, 8.1 ps, 2.1%; branch 3 at q = (1/7, 1/5, 1/9), ×8, 23 cm⁻¹, 1.8 km/s, 5.1 ps, 1.8%; branch 1 at q = (0, 1/5, 1/9), ×4, 10 cm⁻¹, 1.5 km/s, 12 ps, 1.7%. The modes nearest Γ also stand for the longer waves that the mesh misses, so their shares, and those of the lowest frequencies, depend on the mesh. The four-phonon rates are sampled at random, so the lifetime and share of a mode that is scattered mostly that way can be far off.", "It would be 21% higher without four-phonon scattering, the same with one isotope of each element, and the same by relaxation times, which treat every collision as resisting the flow. Tunnelling between modes gives 46% of it, or 0.17 W/(m K), which is left out of the shares of the heat above. Our own correction for the longest sound waves, which phono3py's mesh samples poorly, gives 7% of the conductivity. In grains of 100 nm, whose walls scatter every phonon, it is 0.35 W/(m K), or 92% as much. That includes 0.17 W/(m K) of tunnelling, which was calculated again with the walls' scattering added to the modes' widths. Of the heat in those grains, tunnelling aside, half is carried below 21 cm⁻¹ and nine tenths below 82, and the lowest three branches carry 61%. With tunnelling, the conductivity within such a grain is 0.33 W/(m K) along a, 0.36 along b and 0.37 along c. Tunnelling isn't calculated again for the mean values without four-phonon scattering and with one isotope of each element, but is held at 0.17 W/(m K).", "By the fitted force constants, the lowest optical mode at Γ is 18 cm⁻¹, moving the atoms mostly along c, with 52% of its kinetic energy on Tl, 28% on Te and 20% on S (13% on S2); and the lowest mode of the waves that double the cell, at q = (0, 1/2, 0), is 10 cm⁻¹, moving the atoms mostly along c, with 62% of its kinetic energy on Tl, 21% on Te and 16% on S (11% on S2). Under 40 cm⁻¹ the fit can be off by tens of cm⁻¹, and can hide a weak instability. A mode can be low because its atoms are heavy, so these shares needn't show which atom is held most loosely.", "At 600 K its phonons are strongly damped. Heat then also shifts their frequencies, which is left out, and can change the value by a third or more.", "A separate calculation of its harmonic spectrum, by frozen waves, found no imaginary mode at its own wavevectors."]}, "run_times": {"this_property": ["Drawing of randomly displaced supercells: 2 s on 4 vCPUs (AMD EPYC).", "r²SCAN+rVV10 single point, 62 runs: from 13 s (72 atoms, 3 k-points) to 67 s (120 atoms, 2×2×2 k-mesh) on 16 vCPUs (AMD EPYC), summing to 25 min.", "r²SCAN DFPT permittivity and Born charges with their ground state (24 atoms, 24 k-points, further k-points of its own for the field's response): 1.9 min on 16 vCPUs (AMD EPYC).", "phono3py and FourPhonon, phonon Boltzmann transport with three-phonon scattering and randomly sampled four-phonon processes, after a fit of force constants to given forces (24 atoms, 315 three-phonon q-points): 5.2 min on 16 vCPUs (AMD EPYC).", "Together these used 8.5 vCPU-hours."]}}